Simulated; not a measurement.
{"formula": "Li8Nb2O9", "space_group": "P-1", "property": "point defect", "of": {"defect": "W on Nb's site", "site": ["Nb", "2i", 0.2426, 0.1274, 0.6385]}, "method": {"name": "HSE06 supercell at one k-point, with the atoms held where r²SCAN left them after a search in PBEsol, and corrected for its size", "program": "VASP 6.6.1, with our DFT code for the band gap and the permittivities, and pydefect 0.10.1 for the correction"}, "notes": ["VASP then ran HSE06 on four of the defect's structures and on the perfect cell, with the atoms held. Those are the states that were stable in r²SCAN or might become so, with any other spin that lay lowest in PBEsol but that neither of the two could hold, and the hybrid hasn't tested any other charge. The valence-band top is the perfect cell's highest level, moved by r²SCAN's step from its k-point to the true top, and the gap of 4.9 eV is HSE06's by our DFT code.", "Each charge's spin was chosen at a k-point that splits degenerate levels, and in PBEsol unless another came close there, so a higher one may be the true one. Only the nearest neighbours are listed, so longer bonds may be left out.", "In such a compound of Nb, HSE06's gap may be too wide as well as too narrow, and the levels' depths err with it.", "Spin–orbit coupling is left out, though it is strong in the 5d shell of W, so any level or spin that involves that shell is less sure.", "The remaining notes are on the crystal's structure and ground state.", "In a wide-gap oxide of Ti, V, Nb, Ta, Mo or W, the gap in r²SCAN is typically 0 to 15% below the measured edge of absorption, by our tests."], "caution": "Some of these results are doubtful; see the notes after them.", "values": {"host_band_gap_eV": 4.94, "stable_charges": null, "transition_levels": [{"charges": "+1/0", "above_valence_band_eV": 3.99, "below_conduction_band_eV": 0.95}, {"charges": "0/-1", "above_valence_band_eV": null, "below_conduction_band_eV": null}, {"charges": "-1/-2", "above_valence_band_eV": null, "below_conduction_band_eV": null}]}, "structure": {"cell": {"a": 5.845, "b": 8.763, "c": 15.144, "alpha": 87.15, "beta": 79.16, "gamma": 70.65}, "sites": [["Li", "2i", 0.0216, 0.1257, 0.0429], ["Li", "2i", 0.0672, 0.6216, 0.462], ["Li", "2i", 0.0913, 0.8776, 0.7368], ["Li", "2i", 0.0957, 0.4083, 0.1429], ["Li", "2i", 0.1705, 0.6239, 0.2383], ["Li", "2i", 0.1751, 0.8702, 0.5372], ["Li", "2i", 0.2056, 0.3732, 0.9605], ["Li", "2i", 0.2445, 0.909, 0.3459], ["Li", "2i", 0.2856, 0.6274, 0.0498], ["Li", "2i", 0.2897, 0.3758, 0.7625], ["Li", "2i", 0.3297, 0.1289, 0.4456], ["Li", "2i", 0.3684, 0.8394, 0.1599], ["Li", "2i", 0.416, 0.3789, 0.5235], ["Li", "2i", 0.4395, 0.8771, 0.9781], ["Li", "2i", 0.4496, 0.1246, 0.261], ["Li", "2i", 0.4741, 0.6589, 0.6483], ["Nb", "2i", 0.0065, 0.3735, 0.3498], ["Nb", "2i", 0.1413, 0.1245, 0.8565], ["Nb", "2i", 0.2426, 0.1274, 0.6385], ["Nb", "2i", 0.3924, 0.6237, 0.8553], ["O", "2i", 0.0229, 0.3555, 0.8567], ["O", "2i", 0.0367, 0.1369, 0.5546], ["O", "2i", 0.0422, 0.8739, 0.2523], ["O", "2i", 0.1005, 0.6342, 0.9404], ["O", "2i", 0.1034, 0.3764, 0.6574], ["O", "2i", 0.1302, 0.1431, 0.3436], ["O", "2i", 0.1462, 0.8877, 0.0629], ["O", "2i", 0.193, 0.6235, 0.7494], ["O", "2i", 0.2053, 0.3842, 0.4365], ["O", "2i", 0.2638, 0.8731, 0.8429], ["O", "2i", 0.2775, 0.6142, 0.5593], ["O", "2i", 0.3094, 0.3725, 0.2471], ["O", "2i", 0.3401, 0.113, 0.9437], ["O", "2i", 0.359, 0.8961, 0.643], ["O", "2i", 0.4217, 0.364, 0.0563], ["O", "2i", 0.4238, 0.1251, 0.7506], ["O", "2i", 0.4747, 0.8575, 0.441], ["O", "2i", 0.4882, 0.6059, 0.1558]], "relaxed_in": "r²SCAN", "starting_structure": "a calculated one from the Materials Project"}, "ground_state": {"method": "r²SCAN", "program": "our DFT code", "energy_above_hull_meV_per_atom": 0, "magnetic_order": "none"}, "notes_on_the_results": {"notes": ["Charges from +1 to −3 were calculated, in a supercell of 152 atoms whose images lie 8.8 Å apart. There, at one mean-value k-point, away from Γ, VASP relaxed 21 defect structures with PBEsol, and then, with r²SCAN, the best at each charge that the defect held. A relaxation stops, often at its first step in the second functional, once it is predicted to gain under 4 meV more in the first or 8 meV in the second, and that gain is counted. One that runs out of steps may have up to 50 meV left. The size correction (after Kumagai and Oba) uses a static permittivity of 18 to 21 by axis. Of three sites it is on the one that is lowest at a charge of +1, by 0.01 and 0.07 eV in PBEsol. Its other charges were started only there, and on another site its levels may differ. Of the four sites that Nb has, only three were calculated.", "The study in r²SCAN has these doubts. At a charge of 0 the electron settles deeply on W, whose empty d levels r²SCAN may put far too low, so that charge's energy and levels aren't settled. The closed shell at a charge of −1 came out unstable beside a stable open one, from whose structure it wasn't started. So a lower form or spin of it may have been missed, and its energy and levels aren't settled. Whether a charge more negative than 0 is stable isn't known, since that turns on an energy that this method can't give. The hybrid ran only on its structures, so a level beside a charge of −1 isn't settled here either.", "As the Fermi level rises through the gap, the defect's charge seems to go from +1 to 0, then −1, then −2. (+1/0) lies 3.99 eV above the valence-band top and 0.95 eV below the conduction-band bottom. (0/−1) isn't settled, and came out 4.50 eV above the valence-band top and 0.44 eV below the conduction-band bottom. (−1/−2) isn't settled, and came out 4.73 eV above the valence-band top and 0.21 eV below the conduction-band bottom.", "Counting from the valence-band top, the study from r²SCAN's energies, in the same gap, has (+1/0) at 3.66 eV; (0/−2) unsettled at 4.87 eV. That study's energy at a charge of 0 isn't plain r²SCAN's, whose self-interaction tends to spread a carrier. The trapped electron's energy is taken from its orbital, as calculated in the same structure without that carrier. Not all of that study's levels are settled.", "At a charge of +1, it has 6 O at 1.84 to 2.08 Å, where Nb had 6 O at 1.89 to 2.16 Å. At a charge of 0, with one unpaired electron and 79% of the atoms' spin on one W, it has 6 O at 1.84 to 2.14 Å, where Nb had 6 O at 1.89 to 2.16 Å. At a charge of −1, it has 6 O at 1.86 to 2.09 Å, where Nb had 6 O at 1.89 to 2.16 Å. At a charge of −2, with one unpaired electron and 60% of the atoms' spin on one W, it has 6 O at 1.92 to 2.09 Å, where Nb had 6 O at 1.89 to 2.16 Å, and lies 0.3 Å off the site.", "With self-interaction taken out, the study in r²SCAN traps an electron 1.28 eV from the conduction-band bottom, at a charge of 0. Methods can differ by half an eV or more on such a carrier, even on one structure.", "Where W has a partly filled d or f shell, its levels are less sure, since its structures and spins come from semilocal functionals, and a hybrid too can misplace such a shell. That near the conduction-band bottom, and at so high a charge, (−1/−2) may not lie in the gap at all, given the error of the correction for the cell's size."], "on_the_method": {"known_error": "Twenty donors' levels were 0.13 eV from measured ones on average, but the eight deeper than 0.1 eV were 0.3 off and the worst 1.2."}}, "run_times": {"this_property": ["Our DFT code, r²SCAN single point (76 atoms, 16 k-points): 25 s on 4 vCPUs (Intel Xeon 6975P-C).", "Our DFT code, HSE06 single point with band energies (76 atoms, 12 k-points, bands at 3 k-points): 5.0 min on 32 vCPUs (Intel Xeon).", "Our DFT code, r²SCAN single point with band energies (76 atoms, 30 k-points, bands at 4 k-points): 11 s on 16 vCPUs (AMD EPYC).", "Our DFT code, r²SCAN DFPT Γ-point phonons, permittivity and Born charges with their ground state (76 atoms, 16 k-points, further k-points of its own for the field's response): 13 s on one H100 GPU.", "pydefect, finite-size charge corrections, 33 runs: 2 to 11 s each on 4 vCPUs, summing to 1.9 min.", "Its runs, timed or not, include those on the perfect crystal, and the semilocal search for the defect's structures."]}}